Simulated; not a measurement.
{"property": "formation energy and charge levels of a defect in a 2D semiconductor or insulator", "host": "monolayer WSe₂ (2H) under 2% biaxial tension", "formula": "WSe2", "defect": "Ti on a site of W", "symbol": "Ti_W", "series": ["Atoms on a site of W, in monolayer WSe₂ under 2% biaxial tension, with what is put in changing", "Ti_W in monolayer WSe₂, with the biaxial strain changing"], "method": "Plane-wave PAW DFT in our DFT code, on a free-standing monolayer that repeats only in its plane, with no symmetry and no vibrations. r²SCAN+rVV10 made 60 rough relaxations in a cell of 48 sites at one k-point, from different sites, remade bonds, random moves and net spins, and from the lowest neutral shapes among 120 relaxations in the learned potential PET-MAD and in another. r²SCAN+rVV10 relaxed the lowest few at each charge in the main cell of 108 sites at Γ, and HSE06, which has no dispersion here, relaxed the lowest few of those, and each charge's shape at the next. r²SCAN+rVV10 also tried HSE06's lowest. rev-vdW-DF2 relaxed only r²SCAN+rVV10's lowest, or failing that HSE06's. Each of these three functionals has its own lattice, which is strained and held. Forces were brought under 0.025 eV/Å. The charges from −2 to +2 were tried. The screened hybrid is a single point on HSE06's structure. It is r²SCAN with a share of exact exchange that follows the sheet's calculated screening, from 6% at short range to 100% at long range. Spin–orbit coupling is only in the values that name it, which are single points with any moment along the normal. Each listed charge's lowest state in the main cell was tested by our DFT code's search for lower electronic states. A charged cell is corrected to a lone defect by our own form of the dielectric-slab correction (after Komsa and others, Phys. Rev. X 4, 031044), with r²SCAN+rVV10's static polarisabilities and the far atoms' potentials.", "lab_check_and_known_error": "This kind missed its lab check for levels, sites and ionisation energies, and passed it for the type of doping. The levels were measured by tunnelling in Mo and W dichalcogenides on substrates, while these sheets are free, and are themselves uncertain by 0.1 to 0.35 eV. With spin–orbit shifts added, HSE06's one-electron levels missed 21 measured depths by 0.30 eV on average (14% of the gap, against a mark of 10%), mostly by being shallower, and ordered 87% of clearly different pairs rightly. Its charge transition levels missed 12 by 0.29 eV (15%), the screened hybrid's by 0.27 (14%), and both ordered only 55% rightly. HSE06 had the measured type of doping in 24 of 26 cases, and the site, shape or spin in 10 of 14, some of them measured on thicker crystals, and two hosts' ionisation energies missed by 3% on average. Before doubtful measurements were set aside those were 25 of 29, 10 of 15 and, for three hosts, 6%. No formation energy was checked against a measurement. In r²SCAN+rVV10, and mostly in Mo and W dichalcogenides, a cell about twice as large moved formation energies and levels by 0.02 eV on average (under 1% of the mean energy or gap), though a shallow carrier's can move by 0.2. In that functional VASP repeated 49 formation energies to 0.02 eV on average (0.7% of their mean size), and 99 levels to under 0.01 eV (0.3% of the gap). In 59 cases from across this kind, a search with three times the starts found an HSE06 state that was over 0.1 eV lower (4% of a typical gap) at 10 of 195 charges, by up to 0.85 eV, though at none in a Mo or W dichalcogenide.", "definitions": "A defect counts as named while its guests stay near their sites and no other atom leaves its own by most of a bond. Other defects of the same atoms, such as swaps, weren't searched in full. Charge transition levels are thermodynamic, between the lowest shapes and spins found at each charge, and include the weakly screened energy of charging a sheet in vacuum. Of the band gaps, only the screened hybrid's and G₀W₀'s have that energy too, so a level just beyond another method's edge (a negative depth) can be inside a free sheet's gap. The screened hybrid's depths can be a few tenths of an eV too large, as its gap is mostly wider than G₀W₀'s and lacks spin–orbit coupling. A substrate or a dielectric would narrow the gap, and make donors and acceptors shallower. A carrier spreads over the cell if its mean weight on the outer half of the atoms is over 60% of that on all. A charge that is only such a carrier isn't counted, and a method that doesn't hold a charge has no value for its levels. A defect that is positive at mid-gap acts as a donor, and one that is negative as an acceptor, while a neutral one may still be a deep trap. There two charges are given where a level lies within 0.1 eV, and a neutral defect's spread carrier counts as given up. The screening length is 2π times the in-plane polarisability. One-electron levels are Kohn–Sham eigenvalues above that method's valence band, aligned by the far atoms with no charge correction. They're among the ten bands on either side of the last filled one, less those that spread over the cell. Without spin or spin–orbit coupling each holds two electrons. HSE06's solid reservoirs have r²SCAN+rVV10's cells, which are scaled to its own minimum unless they hold layers, chains or molecules. In a limit that is rich in one of the host's elements, the monolayer sets the other's, and no further compound is considered. A method in which the monolayer is unstable against its elements has no such limits. Heights count from the bent sheet, and nearest atoms are in Å from the defect's middle, with z along the normal. Moments are Hirshfeld's. A small v is a vacancy.", "notes": ["Ti_W(+1) has another spin within 0.05 eV in HSE06, so its spin is undecided.", "Ti_W(0) has another spin within 0.05 eV in HSE06, so its spin is undecided.", "At the charge +2, HSE06 didn't hold a further hole at the defect.", "In HSE06 the charge -2 is stable over less than 0.15 eV, which is within the method's error."], "host_values": {"lattice_constants_Å": {"HSE06": [3.353], "r²SCAN+rVV10": [3.365], "rev-vdW-DF2": [3.37]}, "bonds_in_HSE06_Å": {"W–Se": [2.54]}, "band_gap_eV": {"HSE06": 1.79, "screened hybrid": 2.29, "r²SCAN+rVV10": 1.46, "rev-vdW-DF2": 1.37, "r²SCAN+rVV10 with spin–orbit coupling": 1.17}, "valence_band_from_the_vacuum_eV": {"HSE06": -5.56, "screened hybrid": -5.84, "r²SCAN+rVV10": -5.44, "rev-vdW-DF2": -5.41, "r²SCAN+rVV10 with spin–orbit coupling": -5.17}, "static_screening_length_in_r²SCAN+rVV10_Å": 45.5, "formation_energy_eV_per_formula_unit": {"HSE06": -1.91, "r²SCAN+rVV10": -1.59, "rev-vdW-DF2": -1.45}}, "formation_energy_when_neutral_eV": {"from hcp Ti and bcc W": {"HSE06": -0.92, "r²SCAN+rVV10": -1.12, "rev-vdW-DF2": -0.86}, "on the two limits": "They are lower bounds, since a guest's own compounds with the host's elements may form first, which can raise them by several eV.", "W-rich, with Ti from hcp Ti": {"HSE06": -0.92, "r²SCAN+rVV10": -1.12, "rev-vdW-DF2": -0.86}, "Se-rich, with Ti from hcp Ti": {"HSE06": -2.83, "r²SCAN+rVV10": -2.71, "rev-vdW-DF2": -2.31}}, "charge_with_the_Fermi_level_at_mid_gap": {"HSE06": "-1", "screened hybrid": "0 or -1", "r²SCAN+rVV10": "0 or -1", "rev-vdW-DF2": "-1"}, "charges_stable_within_the_gap": {"HSE06": [0, -1, -2], "screened hybrid": [1, 0, -1, -2]}, "charge_transition_levels": [{"transition": "(+1/0)", "from_the_vacuum_eV": {"HSE06": -5.62, "screened hybrid": -5.63, "r²SCAN+rVV10": -5.59, "rev-vdW-DF2": -5.59}, "above_the_valence_band_eV": {"HSE06": -0.06, "screened hybrid": 0.22, "r²SCAN+rVV10": -0.15, "rev-vdW-DF2": -0.19}, "below_the_conduction_band_eV": {"HSE06": 1.85, "screened hybrid": 2.07, "r²SCAN+rVV10": 1.61, "rev-vdW-DF2": 1.56}}, {"transition": "(0/-1)", "from_the_vacuum_eV": {"HSE06": -4.78, "screened hybrid": -4.8, "r²SCAN+rVV10": -4.8, "rev-vdW-DF2": -4.85, "r²SCAN+rVV10 with spin–orbit coupling": -4.69}, "above_the_valence_band_eV": {"HSE06": 0.78, "screened hybrid": 1.05, "r²SCAN+rVV10": 0.63, "rev-vdW-DF2": 0.55, "r²SCAN+rVV10 with spin–orbit coupling": 0.48}, "below_the_conduction_band_eV": {"HSE06": 1.01, "screened hybrid": 1.24, "r²SCAN+rVV10": 0.82, "rev-vdW-DF2": 0.81, "r²SCAN+rVV10 with spin–orbit coupling": 0.68}}, {"transition": "(-1/-2)", "from_the_vacuum_eV": {"HSE06": -3.9, "screened hybrid": -3.92, "r²SCAN+rVV10": -3.89, "rev-vdW-DF2": -3.94, "r²SCAN+rVV10 with spin–orbit coupling": -3.87}, "above_the_valence_band_eV": {"HSE06": 1.66, "screened hybrid": 1.93, "r²SCAN+rVV10": 1.54, "rev-vdW-DF2": 1.47, "r²SCAN+rVV10 with spin–orbit coupling": 1.3}, "below_the_conduction_band_eV": {"HSE06": 0.13, "screened hybrid": 0.36, "r²SCAN+rVV10": -0.09, "rev-vdW-DF2": -0.1, "r²SCAN+rVV10 with spin–orbit coupling": -0.13}}], "agreement_of_the_methods": "HSE06, r²SCAN+rVV10 and rev-vdW-DF2 agree on the sign of the formation energy from the elements, and span 0.26 eV, or 23% of the largest. HSE06, screened hybrid, r²SCAN+rVV10 and rev-vdW-DF2 agree on its charge at mid-gap, though a level lies close to there. From the vacuum, the 4 functionals' (+1/0) levels span 0.04 eV, or 2% of HSE06's gap. From the vacuum, the 4 functionals' (0/-1) levels span 0.07 eV, or 4% of HSE06's gap. From the vacuum, the 4 functionals' (-1/-2) levels span 0.05 eV, or 3% of HSE06's gap.", "states": [{"charge": 1, "method": "HSE06", "net_spin_μB": 3, "structure": "One Ti lies on a site of W, with 6 Se at 2.56 Å and 6 W at 3.43 Å.", "largest_moments_μB": ["Ti 0.51", "W 0.31", "W 0.31", "W 0.31", "W 0.31", "W 0.31", "W 0.31"], "Bader_charges_e": ["Ti +1.63"], "one_electron_levels_in_the_gap_eV": {"HSE06": ["1.58: up, empty, 82% on W, 17% on Se", "0.51 (×2): down, empty, 61% on W, 28% on Se, 11% on Ti", "0.79: down, empty, 53% on W, 32% on Se, 15% on Ti"]}, "charge_correction_eV": 0.68, "nearest_atoms": ["Ti 0.00 0.00 0.00", "Se 0.00 1.98 1.62", "Se 0.00 1.98 -1.62", "Se 1.72 -0.99 1.62", "Se 1.72 -0.99 -1.62", "Se -1.72 -0.99 1.62", "Se -1.72 -0.99 -1.62", "W 1.75 -2.95 0.00", "W 3.43 -0.03 0.00", "W -1.69 2.99 0.00", "W 1.69 2.99 0.00", "W -3.43 -0.03 0.00", "W -1.75 -2.95 0.00"], "next_states_found": [{"higher_by_eV": {"HSE06": 0.02}, "net_spin_μB": 1, "structure": "One Ti lies on a site of W, with 6 Se at 2.56 Å and 6 W at 3.43 Å."}]}, {"charge": 0, "method": "HSE06", "net_spin_μB": 2, "structure": "One Ti lies 0.05 Å sideways from a site of W, with 6 Se at 2.54 (×4) and 2.58 (×2) Å and 6 W at 3.34 (×2), 3.42 (×2) and 3.48 (×2) Å.", "largest_moments_μB": ["W 0.33", "W 0.33", "Ti 0.33", "W 0.29", "W 0.29"], "Bader_charges_e": ["Ti +1.62"], "one_electron_levels_in_the_gap_eV": {"HSE06": ["0.67: down, empty, 59% on W, 29% on Se, 11% on Ti", "0.83: down, empty, 53% on W, 32% on Se, 14% on Ti"], "r²SCAN+rVV10 with spin–orbit coupling": ["0.19: empty", "0.27: empty"]}, "nearest_atoms": ["Ti 0.00 0.00 0.00", "Se 0.04 1.96 1.63", "Se -1.67 -1.02 1.63", "Se 0.05 1.96 -1.63", "Se 1.75 -1.01 -1.61", "Se -1.67 -1.02 -1.63", "Se 1.75 -1.01 1.61", "W -1.67 2.89 0.00", "W -3.34 0.00 0.00", "W 1.71 2.96 0.00", "W -1.71 -2.96 0.00", "W 1.79 -2.98 0.00", "W 3.47 -0.06 0.00"], "next_states_found": [{"higher_by_eV": {"HSE06": 0.01}, "net_spin_μB": 0, "structure": "One Ti lies 0.05 Å sideways from a site of W, with 6 Se at 2.54 (×4) and 2.58 (×2) Å and 6 W at 3.34 (×2), 3.42 (×2) and 3.47 (×2) Å. Its moments are opposed (a broken-symmetry state), so this isn't a true gap between multiplets."}]}, {"charge": -1, "method": "HSE06", "net_spin_μB": 1, "structure": "One Ti lies 0.05 Å sideways from a site of W, with 6 Se at 2.52 (×2) and 2.57 (×4) Å and 6 W at 3.34 (×2), 3.39 (×2) and 3.46 (×2) Å.", "largest_moments_μB": ["W 0.31", "W 0.31", "Ti 0.16", "W 0.05", "W 0.05"], "Bader_charges_e": ["Ti +1.61"], "one_electron_levels_in_the_gap_eV": {"HSE06": ["0.15 (×2): up, filled, 64% on W, 29% on Se, 6% on Ti", "0.22: up, filled, 55% on W, 31% on Se, 14% on Ti", "0.19: down, filled, 65% on W, 27% on Se, 8% on Ti", "0.26: down, filled, 59% on W, 30% on Se, 11% on Ti", "0.91: down, empty, 55% on W, 32% on Se, 13% on Ti"], "r²SCAN+rVV10 with spin–orbit coupling": ["0.00: filled", "0.20: filled", "0.29: empty"]}, "charge_correction_eV": 0.73, "nearest_atoms": ["Ti 0.00 0.00 0.00", "Se 1.66 -0.96 1.64", "Se 1.66 -0.96 -1.64", "Se -0.05 2.00 1.62", "Se -0.05 2.00 -1.61", "Se -1.75 -0.96 1.61", "Se -1.75 -0.96 -1.62", "W 1.64 -2.91 0.00", "W 3.34 0.03 0.00", "W 1.65 2.96 0.00", "W -1.73 -2.91 0.00", "W -1.71 3.01 0.00", "W -3.46 -0.02 0.00"]}, {"charge": -2, "method": "HSE06", "net_spin_μB": 0, "structure": "One Ti lies on a site of W, with 6 Se at 2.54 Å and 6 W at 3.38 Å.", "Bader_charges_e": ["Ti +1.60"], "one_electron_levels_in_the_gap_eV": {"HSE06": ["0.34 (×2): filled, 62% on W, 30% on Se, 9% on Ti", "0.46: filled, 51% on W, 34% on Se, 15% on Ti"], "r²SCAN+rVV10 with spin–orbit coupling": ["0.28 (×4): filled"]}, "charge_correction_eV": 2.92, "nearest_atoms": ["Ti 0.00 0.00 0.00", "Se -1.69 -0.98 1.63", "Se -1.69 -0.98 -1.63", "Se 0.00 1.95 1.63", "Se 0.00 1.95 -1.63", "Se 1.69 -0.98 -1.63", "Se 1.69 -0.98 1.63", "W 1.69 -2.93 0.00", "W 1.69 2.93 0.00", "W -3.39 0.00 0.00", "W -1.69 2.93 0.00", "W 3.38 0.00 0.00", "W -1.70 -2.93 0.00"]}], "run_times": ["r²SCAN+rVV10 single point in our DFT code (48 atoms): 22 s on 4 vCPUs (AMD EPYC).", "r²SCAN+rVV10 rough relaxations of the search, up to eight in turn, in our DFT code, 15 runs (48 atoms): 57 to 1,316 s each on 4 vCPUs (AMD EPYC 9755).", "relaxations with a learned potential, and not DFT (48 atoms): 2 s on one shared H100.", "relaxations with the learned potential PET-MAD, and not DFT (48 atoms): 85 s on 16 vCPUs (AMD EPYC).", "r²SCAN+rVV10 single point in our DFT code, 6 runs (108 atoms): 34 to 175 s each on 16 vCPUs (AMD EPYC, AMD EPYC 9755, Intel Xeon 6975P-C).", "r²SCAN+rVV10 relaxation in our DFT code, 8 runs (108 atoms): 111 to 329 s each on 16 vCPUs (AMD EPYC 9755, Intel Xeon 6975P-C).", "HSE06 single point in our DFT code (108 atoms): 14 s on one H200.", "HSE06 relaxation in our DFT code, 9 runs (108 atoms): 13 to 31 s each on one H100.", "HSE06 search for a lower electronic state in our DFT code, 4 runs (108 atoms): 44 to 59 s each on one H100.", "r²SCAN+rVV10 search for a lower electronic state in our DFT code, 5 runs (108 atoms): 465 to 3,346 s each on 16 vCPUs (AMD EPYC 9755, Intel Xeon 6975P-C).", "screened hybrid single point in our DFT code (108 atoms): 32 s on one H200.", "screened hybrid single point with a search for a lower electronic state in our DFT code, 4 runs (108 atoms): 46 to 118 s each on one H100.", "rev-vdW-DF2 single point in our DFT code (108 atoms): 33 s on 16 vCPUs (AMD EPYC).", "rev-vdW-DF2 relaxation with a search for a lower electronic state in our DFT code, 4 runs (108 atoms): 85 to 416 s each on 16 vCPUs (Intel Xeon 6975P-C, Intel Xeon Platinum 8488C).", "r²SCAN+rVV10 spin–orbit single point in our DFT code (108 atoms): 16 s on one H200.", "r²SCAN+rVV10 spin–orbit single point with a search for a lower electronic state in our DFT code, 4 runs (108 atoms): 21 to 128 s each on one H100."]}